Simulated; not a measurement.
{"formula": "TlBaVS4", "space_group": "P2_1/m", "property": "effective masses", "method": {"name": "r²SCAN+rVV10 without spin–orbit coupling or phonons, as the bare bands' conductivity masses, averaged over each edge's carriers at 300 K", "program": "The DFT code and BoltzTraP2 26.3.1", "known_error": "In our tests against HSE06 with spin–orbit coupling, r²SCAN's mean masses were 8% off for the electrons of 12 semiconductors and 13% off for the holes of nine, which were mostly too light."}, "notes": ["A carrier's mass is the harmonic mean over directions.", "The distance to the next band is the least at one k-point, among the states within 0.1 eV of the edge.", "Coordinates of k are in the reciprocal axes of the conventional cell.", "The remaining notes are on the crystal's structure and ground state.", "The gap in r²SCAN+rVV10 is typically 20 to 30% too narrow, by our tests."], "structure": {"cell": {"a": 6.699, "b": 6.687, "c": 8.938, "beta": 108.2}, "sites": [["Tl", "2e", 0.1961, 0.25, 0.425], ["Ba", "2e", 0.2774, 0.25, 0.9676], ["V", "2e", 0.682, 0.25, 0.7819], ["S", "2e", 0.8363, 0.25, 0.0347], ["S", "2e", 0.9023, 0.25, 0.6544], ["S", "4f", 0.5205, 0.0034, 0.2785]], "relaxed_in": "r²SCAN+rVV10", "starting_structure": "a calculated one from the Alexandria database"}, "values": {"electron_mass_mₑ": 1.8, "electron_masses_by_direction_mₑ": {"along b": 1.2, "at 14° from [10−1]": 1.7, "at 3° from [101]": 4.1}, "electron_density_of_states_mass_mₑ": 2.2, "effective_density_of_conduction_states_at_300_K_per_cm3": 8.4e+19, "conduction_bottom_at": "Γ", "distance_to_the_next_conduction_band_eV": 0.07, "hole_mass_mₑ": 1.3, "hole_masses_by_direction_mₑ": {"along b": 0.54, "at 20° from a": 3.4, "at 20° from the normal to the ab plane": 7.7}, "hole_density_of_states_mass_mₑ": 2.5, "effective_density_of_valence_states_at_300_K_per_cm3": 1e+20, "valence_top_at": "zone-boundary point k = (0.5, 0, 0)", "distance_to_the_next_valence_band_eV": 0.04}, "ground_state": {"method": "r²SCAN+rVV10", "program": "dft", "energy_above_hull_meV_per_atom": 0, "magnetic_order": "none"}, "run_times": {"this_property": ["r²SCAN+rVV10 single point with band energies, 5 runs (14 atoms, 24 k-points): from 15 s (bands at 48 k-points) to 36 s (bands at 320 k-points) on 16 vCPUs (Intel Xeon), summing to 2.2 min.", "r²SCAN+rVV10 single point with band energies (14 atoms, 24 k-points, bands at 12 k-points): 15 s on 4 vCPUs (Intel Xeon).", "BoltzTraP2, band interpolation and Boltzmann transport (14 atoms, 8 bands, 571 irreducible k-points): 23 s on 4 vCPUs (AMD EPYC).", "Together these used 39 vCPU-minutes."]}}